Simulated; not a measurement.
{"formula": "NiRh2Se4", "space_group": "C2/m", "property": "magnetocrystalline anisotropy and orbital moments", "method": {"name": "r²SCAN with spin–orbit coupling, in the projected form, by second variation, summed by tetrahedra", "program": "dft", "known_error": "On 20 ferromagnetic metals in our tests, given their measured structures and orders, it had the measured easy direction for 16 and the anisotropy constant within a factor of two for 10, but another order can reverse its sign. r²SCAN has no unique form for spins that can tilt. On 60 random magnets with small cells, in the DFT code but with smearing, older PAW data and coarser k-meshes, the spin–orbit part in its multicollinear form, which we trust less, differed from the projected form's by a median of 21%, and had the other sign for 6. In the projected form, second variation came within 10% of self-consistent runs for 56 of the 58 of those that had both."}, "notes": ["The anisotropy is for 0 K, and includes the dipolar energy. We haven't tested the orbital moments against measurements.", "The remaining notes are on the crystal's structure and ground state.", "A real form can lie above another if it is made at high pressure or temperature. DFT can also misrank two forms, as r²SCAN puts rutile above anatase, and hcp Co above bcc.", "Without a U, r²SCAN can turn an insulating sulfide or selenide with moments into a metal, as r²SCAN did GaV₄S₈ in our tests, though most such metals had no gap in HSE06 either.", "r²SCAN can give a metal moments that are too large, or that the real one lacks, and can choose the wrong order."], "caution": "The crystal's structure or ground state is in some doubt; see the notes after the results.", "values": {"anisotropy_constant_MJ_per_m3": 0.069, "anisotropy_energy_meV_per_magnetic_atom": 0.056, "easy_axis": "b", "hard_axis": "[0.64 0 1]", "direction_is_clear_of_the_k_point_error": true, "orbital_moments_μB": {"spins along b": {"Ni": 0.058, "Rh": 0.011}, "spins along [1 0 −4]": {"Ni": 0.059, "Rh": 0.007}}}, "structure": {"cell": {"a": 12.594, "b": 3.684, "c": 6.402, "beta": 119.88}, "sites": [["Ni", "2a", 0, 0, 0], ["Rh", "4i", 0.2603, 0, 0.2732], ["Se", "4i", 0.1262, 0, 0.4542], ["Se", "4i", 0.3699, 0, 0.0309]], "relaxed_in": "r²SCAN", "starting_structure": "a measured one from the Crystallography Open Database"}, "ground_state": {"method": "r²SCAN", "program": "dft", "energy_above_hull_meV_per_atom": 49, "magnetic_order": "antiferromagnetic"}, "notes_on_the_results": {"notes": ["In the calculated order, spins are parallel out to 6.40 Å, and opposed in all of the Ni–Ni pairs at 6.56 Å and in all at 6.62 Å. The real crystal's pattern can be another.", "Spin–orbit coupling is added to the collinear state by second variation. In r²SCAN the spin moments within atomic spheres are Ni ±1.09, Rh ±0.04 μB.", "The easiest direction is b. Spins along [1 0 −4] cost 0.056 meV per magnetic atom more, and along [0.64 0 1], the hardest, 0.454. The barrier between the first two is K = 0.069 MJ/m³, to within about 0.021 from the k-points and how they are summed.", "In meV per magnetic atom, the energy along [1 0 −4] less that along b is made of +0.059 from spin–orbit coupling in second variation with smearing, −0.007 from removing the smearing and +0.004 from the dipolar fields between the atoms (without a sample's shape). Half the change in each element's spin–orbit energy is Ni −0.025, Rh +0.043, Se +0.037. That splits what two elements cause together equally between them, and would add up to the first part if second order were exact.", "Orbital moments are means over a site's atoms, projected on orthogonalised (Löwdin) atomic orbitals, in second variation, and positive where parallel to the atom's spin.", "The dipolar part is summed over the spin density of the run without spin–orbit coupling. It leaves out each atom's field on itself, taking an atom to be all the points that lie nearest to it.", "In its projected form, r²SCAN sees the spin density only along the direction that is being tested, so a tilt of the spins away from that direction has no exchange field.", "The finest k-mesh has 1,200 points. The directions' energies are summed on it by tetrahedra, which have no smearing but converge more slowly with the k-mesh. The density, the spin and orbital moments and the elements' shares have a Gaussian smearing of 0.1 eV. The PAW data and the cutoff, of 528 eV, are the defaults of the DFT code.", "The remaining notes are on the crystal's structure and ground state.", "The crystal lies 49 meV per atom above another structure of this formula, one built by analogy with a form of NiRh₂S₄, in space group Fd-3m.", "A non-collinear magnetic order, of which none was calculated, is likely to be lower."]}, "run_times": {"this_property": ["r²SCAN single point (14 atoms, 150 k-points, spin-polarised): 21 s on 8 vCPUs (Intel Xeon).", "NumPy and SciPy, dipolar sum over the spin density: 4 s on 8 vCPUs (Intel Xeon).", "r²SCAN single point with force-theorem magnetic anisotropy, continued from the converged state (14 atoms, 150 k-points, 1,200-point k-mesh for the non-self-consistent bands, spin-polarised): 6.8 min on 8 vCPUs (Intel Xeon).", "Together these used 58 vCPU-minutes."]}}